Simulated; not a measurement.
{"formula": "BaIrSn5", "space_group": "P4/mmm", "property": "Mössbauer parameters", "of": {"nucleus": "193Ir"}, "method": {"name": "r²SCAN", "program": "dft", "known_error": "These runs use's own PAW data, which differ from the ground state's."}, "notes": ["Spin–orbit coupling is left out, which can move the gradients at and beside Ir and Sn. In our tests it moved some heavy elements' by next to nothing, and Bi's in Bi₂Se₃ by over half.", "The remaining notes are on the crystal's structure and ground state.", "r²SCAN puts grey tin, the reference for Sn, about 0.1 eV per atom too far below white tin, the metal (against the real difference in Mehl et al., arXiv:2010.07168). So a metal's formation energy can be about 0.1 eV too high for each Sn atom, as our fit to measured intermetallics also finds, with a wide scatter. That changes its energy above the hull only where elemental Sn is a competing phase."], "values": {"sites": {"Ir": {"isomer_shift_mm_per_s": -0.97, "quadrupole_splitting_mm_per_s": 0.46, "Vzz_1e21_V_per_m2": 3.01, "asymmetry": 0, "Vzz_axis": "along c"}}}, "structure": {"cell": {"a": 4.796, "c": 7.964}, "sites": [["Ba", "1a", 0, 0, 0], ["Ir", "1b", 0, 0, 0.5], ["Sn", "1c", 0.5, 0.5, 0], ["Sn", "4i", 0, 0.5, 0.3128]], "relaxed_in": "r²SCAN", "starting_structure": "a calculated one from the Alexandria database"}, "ground_state": {"method": "r²SCAN", "program": "dft", "energy_above_hull_meV_per_atom": 126, "magnetic_order": "none"}, "notes_on_the_results": {"notes": ["The parameters are for atoms at rest. Velocities are for the γ ray of 73 keV. The splitting has the sign of eQVzz, for the ground level's tabulated quadrupole moment Q of +751 mb (Stone, IAEA, INDC(NDS)-0833, 2021).", "By Löwdin's projections in the DFT code, Ir's d orbitals hold 8.19 electrons, and dxy + dx²−y² − (dxz + dyz)/2 − dz² is −0.08, with z along the axis of Vzz. These counts move charge from anions to cations, so they compare only between sites with like neighbours, and to about 0.03 electron. A positive imbalance makes Vzz more positive, but uneven p orbitals, which aren't counted, often outweigh it.", "The isomer shift is against Ir metal, from the density at the nucleus by a straight line that is fitted to the measured shifts of 7 sites. So few sites make the known error itself unsure, and five of them are complex ions, which we calculated in salts of our own choice."]}, "run_times": {"this_property": ["r²SCAN single point with electric field gradients (7 atoms, 2,016 k-points): 52 s on 4 vCPUs (Intel Xeon).", "r²SCAN single point with electric field gradients on a coarser k-mesh as a check (7 atoms, 1,000 k-points): 20 s on 4 vCPUs (Intel Xeon).", "r²SCAN single point (7 atoms, 512 k-points): 35 s on 4 vCPUs (Intel Xeon).", "Together these used 7.1 vCPU-minutes."]}}